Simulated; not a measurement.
{"step": "SiH4* → SiH3* + H*", "covered_by": "acac*, 2 in the cell, or 1.3 a nm²", "abbreviations": {"acac": "acetylacetonate, C5H7O2"}, "face": "Rh(111)", "about": "Part of a network of reactions for the thermal atomic layer deposition of Rh on itself. The slab was cut from the crystal at rev-vdW-DF2's lattice (a = 3.811 Å), and is 6.6 Å thick, with its lowest 50% of atoms held. In rev-vdW-DF2's tests of this slab with Cl, CO and an adatom, a finer k-mesh than the energies' moved an energy of adsorption by up to 0.01 eV (0.6%), a wider cell (where the site was the same) by 0.04 eV (2.1%), and more held layers by 0.06 eV (3.0%), where the percentages are of those energies' mean size. The clean slab has no moment in rev-vdW-DF2, but r²SCAN+rVV10 has a magnetic state that is 3 meV an atom lower, which isn't used.", "method": "Plane-wave PAW DFT in our DFT code. rev-vdW-DF2 made the structures and vibrations, from starts that learned potentials proposed, and r²SCAN+rVV10, optB88-vdW and RPBE are single points on those structures. optB88-vdW is close kin to rev-vdW-DF2, so their agreement shows little. RPBE has no dispersion, so it binds large fragments too weakly, to the slab and to each other. A star marks what is adsorbed. Energies are electronic, with no zero-point energy unless they say so. PET-MAD ran with D3 dispersion. The slab is Rh100, with its lowest 50 atoms held, in a cell of 1.57 nm² by 27.5 Å, with a dipole correction. Its k-mesh is 2×2 shifted for structures and 3×3 for energies, which are extrapolated from a Gaussian smearing of 0.2 eV. Each energy had a search for lower electronic states. rev-vdW-DF2's also tested for a magnet, and the other methods have spin only where it found one. In a bond or a structure the slab's atoms are marked (s) and the layer's (l), and z is from the slab's highest atom under the layer alone. Atoms count as bonded within 1.22 times the sum of their covalent radii plus 0.1 Å, and hollows of different stacking aren't told apart. Wavenumbers are with the slab held still, so by the reduced mass the stretch of a bond to one of its atoms is too low, by up to about half where that atom is much the lighter. The layer is held still too, so the stretch of a heavy atom's bond to one of its light atoms can be several times too low. The layer's copies are spectators, and whatever the equation names is added to them. Every structure has that same count, which stay whole on the slab but are arranged anew, and its energy is taken against the layer alone, as its own search arranged it, which needn't be the lowest way. What is added can squeeze the spectators into the rest of a small cell, which can cost more than on a wide face at this coverage. Only a metal atom that is added, bare or in a complex, may bond to spectators, and not if one of its ligands is their like. Any other bond to one counts as another species, and so as another step. Whether such a layer would form, or last at a process's temperature, isn't tested here. Each reactant and product is at its lowest found, in a cell of its own with the whole layer. But SiH4* was sought by landing the free molecule, so a lower form may lie behind a barrier. A path may pass through such a form, and the values still count from the given one.", "the_layer_alone_in_rev-vdW-DF2": {"copies_by_their_bonds": {"C to 1 Rh (×3); O to 1 Rh; O to 2 Rh": 2}}, "search": "The learned potential PET-MAD began 36 scans and 80 guesses with the bonds half made, and refined the lowest. DFT tried 3 of its lowest paths, and a lower one may exist. Moves between sites, of the spectators too, are taken to be faster than the step.", "known_errors": ["Against 15 barriers of small molecules on Ru, Rh, Ir and NiAl, derived from measurements (three are those of functionals that match molecular beams, one of them RPBE), the mean absolute error was 0.41 eV (46% of the mean size) in rev-vdW-DF2, 0.50 (55%) in r²SCAN+rVV10, 0.35 (39%) in optB88-vdW and 0.16 (18%) in RPBE. On average rev-vdW-DF2 put the 7 from the gas 0.56 eV (77%) too low, the 5 splittings on the surface 0.29 eV (31%) too low and the 3 recombinations 0.28 eV (22%) too high. In rev-vdW-DF2, 29 differences between them of over 0.2 eV (0.87 on average) were 58% off, and 86% had the right sign. So rev-vdW-DF2 missed our pass mark (0.2 eV and 25%, with differences under 50% off and 85% right in sign). RPBE met it. Trends between faces are barely tested. No measured case had a halogen, a precursor or a large ligand, or was on Mo or a silicide.", "That check is of clean faces. Among spectators only two values were checked, water's binding among O on Ru and CO's barrier to burning among O on Rh (with 0.44 of a layer, against the measured 0.5), and the mean absolute error was 0.18 eV (20% of the mean size) in rev-vdW-DF2, 0.33 (37%) in r²SCAN+rVV10, 0.18 (21%) in optB88-vdW and 0.27 (30%) in RPBE. These are too few for a pass.", "A lower arrangement may exist. A fragment that is no step's reactant has seldom had such a start.", "Of 161 random states and tops on covered faces, a search twice as long from another seed found one lower by over 0.1 eV for 29 (18%), by 1.12 eV at most, and only a higher one for 25. It found one for 1 of the 2 that had none.", "In 14 random cases with no spin in the narrower cells, VASP's r²SCAN+rVV10 gave the saddles' heights over their two ends within 0.008 eV of this program's on average (1.0% of their mean size), and 0.04 eV at worst."], "outcome": "On the lowest proposed path DFT couldn't converge this step's saddle, so the barrier is only an estimate, which may be too high or too low. The top is no stationary point: DFT relaxed it with its reacting coordinates held where PET-MAD's path was highest, and with springs on any other bond within the adsorbate that was about to part. ", "reaction_energy_eV": {"covered": {"rev-vdW-DF2": -2.52, "r²SCAN+rVV10": -2.99, "optB88-vdW": -2.19, "RPBE": -2.0, "range": "0.99 eV, 41% of their mean size (0.80 eV without RPBE)", "signs": "agree"}}, "in_rev-vdW-DF2": {"apart": {"SiH4*": "it lies clear of the slab", "H*": "H to 3 Rh", "SiH3*": "Si to 3 Rh; H to 1 Rh (×2)"}, "at_the_top": {"bonds_to_the_slab_Å": "none, and the nearest contact is 3.83 Å", "own_bonds_Å": {"Si1–H2": 1.49, "Si1–H3": 1.49, "Si1–H4": 1.49, "Si1–H5": 1.49}, "bader_charge_e": 0.01, "bader_charges_e": {"Si1": 2.62, "H2": -0.67, "H3": -0.64, "H4": -0.66, "H5": -0.65}, "work_function_eV": {"the_layer_alone": 4.63, "with_it": 4.7}, "wavenumbers_cm-1": "37 58 64 138 164 199 874 881 885 943 950 2157 2167 2186 2193", "to_the_nearest_spectators_Å": ["Si1–H(l) 2.90", "Si1–O(l) 3.15"], "structure_Å": "Si1 0.00 0.00 4.43; H2 0.22 -0.97 5.53; H3 1.24 0.09 3.61; H4 -0.33 1.33 5.02; H5 -1.14 -0.49 3.59; H(l) 0.12 -2.02 2.35; O(l) -0.48 1.81 1.89"}}, "notes": ["Some of the clean face's values are from a cell of another width.", "Past the top further bonds part, to give SiH* + 3 H*, so the path doesn't end at the equation's products.", "In RPBE the reactant lies above the free molecule at this structure, so barriers and rates from that state mean little there."], "doubts": ["Some of these results are doubtful; see the notes after them."], "notes_on_the_results": {"doubts": ["On PET-MAD 50 of 56 starts of SiH4* broke up, so it may split where it reaches the slab, as most of those starts put it in a ready hole in the layer. Its state is only the lowest that stayed whole.", "In rev-vdW-DF2 3 of 4 starts of SiH3* didn't stay as they were. The lowest of those became SiH* + 2 H*, 0.36 eV below the given state, which may be short-lived."]}, "run_times": ["a search for a fragment's layers with the learned potential PET-MAD (226 atoms): 5,466 s on 16 vCPUs (AMD EPYC).", "anneals by molecular dynamics, and relaxations with a learned potential, and not DFT (128 atoms): 128 s on one shared H100.", "relaxations with a learned potential, and not DFT (128 atoms): 2 s on one shared H100.", "rev-vdW-DF2 relaxation of a slab in our DFT code, 4 runs (128 atoms): 183 to 239 s each on 16 vCPUs (AMD EPYC).", "rev-vdW-DF2 single point on a slab in our DFT code, with a search for lower electronic states, 3 runs (128 to 133 atoms): 67 to 1,414 s each on 16 vCPUs (AMD EPYC, Intel Xeon).", "a search for a fragment's poses with the learned potential PET-MAD (105 atoms): 216 s on 16 vCPUs (AMD EPYC).", "a search for a fragment's poses among spectators with the learned potential PET-MAD (133 atoms): 888 s on 16 vCPUs (Intel Xeon).", "a search for a step's saddles with the learned potential PET-MAD (133 atoms): 4,588 s on 16 vCPUs (AMD EPYC).", "rev-vdW-DF2 search for a saddle and its ends in our DFT code, with the learned potential PET-MAD choosing the steps (133 atoms): 4,632 s on 16 vCPUs (AMD EPYC).", "r²SCAN+rVV10 single point on a slab in our DFT code, with a search for lower electronic states, 2 runs (128 to 133 atoms): 429 to 1,571 s each on 16 vCPUs (AMD EPYC, Intel Xeon).", "optB88-vdW single point on a slab in our DFT code, with a search for lower electronic states, 2 runs (128 to 133 atoms): 121 to 163 s each on 16 vCPUs (AMD EPYC).", "RPBE single point on a slab in our DFT code, with a search for lower electronic states, 2 runs (128 to 133 atoms): 111 to 332 s each on 16 vCPUs (AMD EPYC, Intel Xeon).", "rev-vdW-DF2 force constants of an adsorbate by finite differences in our DFT code (133 atoms): 1,696 s on 16 vCPUs (Intel Xeon)."]}